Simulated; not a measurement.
{"formula": "Nb2TeS3", "space_group": "Pm", "property": "altermagnetism and spin splitting", "method": {"name": "r²SCAN+rVV10", "program": "dft", "known_error": "Its classing of a given order agreed with a second analysis for all 137 antiferromagnets in our tests, so it is as sure as the calculated order and structure."}, "notes": ["These values belong to the calculated collinear order, which may well not be the real one, and another order would have others.", "The values leave out spin–orbit coupling.", "The remaining notes are on the crystal's structure and ground state.", "r²SCAN+rVV10 can choose the wrong magnetic order, or give one to a crystal that really has none."], "caution": "The crystal's structure or ground state is in some doubt; see the notes after the results.", "structure": {"cell": {"a": 5.907, "b": 3.423, "c": 7.627, "beta": 121.75}, "sites": [["Nb", "1a", 0, 0, 0], ["Nb", "1b", 0.4835, 0.5, 0.9963], ["Te", "1a", 0.8639, 0, 0.3011], ["S", "1a", 0.5072, 0, 0.7743], ["S", "1b", -0.0066, 0.5, 0.7609], ["S", "1b", 0.3212, 0.5, 0.2385]], "relaxed_in": "r²SCAN+rVV10", "starting_structure": "a calculated one from the Open Quantum Materials Database"}, "values": {"is_altermagnet": false, "largest_spin_moment_within_a_sphere_μB": 0.44}, "ground_state": {"method": "r²SCAN+rVV10", "program": "dft", "energy_above_hull_meV_per_atom": 90, "magnetic_order": "antiferromagnetic"}, "notes_on_the_results": {"notes": ["In the calculated order, spins are parallel out to 3.49 Å, and opposed in all of the Nb1–Nb2 pairs at 5.88 Å and in all at 5.97 Å. An element's sites are numbered as they come in the structure. The real crystal's pattern can be another.", "It isn't an altermagnet, since a translation takes one spin's atoms to the other's, which makes the two spins' bands the same at every k-point. None of the orders that were searched is one.", "The remaining notes are on the crystal's structure and ground state.", "The crystal's relaxation moved far from the starting structure.", "In its magnetic order, a distortion shifts atoms by up to 0.01 Å, which is averaged out in the structure that is given.", "Calculated moments can open a gap as narrow as this crystal's in one that is really a metal, as r²SCAN's do in TaSe₂, though a real gap may also be wider."]}}